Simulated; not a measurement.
{"series": "recombinative desorption, as the face changes (reaction: Cl* + H* → HCl(g); crystal: Si; cover of the other sites: Cl)", "what_changes": "the face", "about": "These values are gathered from the members' own records, and the series may have further members that aren't given here. A pair of members is compared in the methods that have both. The methods disagree on it if two put it in opposite orders, each by more than any stated margin, and it's otherwise too close to tell if one is within that margin. Signs are counted likewise. A percentage is null where the mean size is within the margin. Agreement between methods doesn't show that they're right.", "quantities": [{"quantity": "the barrier from the lowest earlier minimum on the surface to the saddle, in eV", "methods_and_checks": ["Plane-wave PAW DFT on slabs in the DFT code, with no zero-point terms. A learned potential proposed the structures, r²SCAN+rVV10 converged them, and any other method is a single point on those. This sort of step missed our check against measurements. Against 6 measured barriers to the desorption of H₂ from Si, Ge and diamond, and of HCl and HBr from Ge, with zero-point terms added and the lowest of our mechanisms for each, r²SCAN+rVV10 was off by 0.33 eV on average (15% of their mean size), and too high in 4. On the same structures the error was 0.34 eV (15%) in HSE06-D3(BJ), 0.43 eV (19%) in rev-vdW-DF2, 0.49 eV (21%) in RPBE. Of 8 differences over 0.3 eV between those cases, r²SCAN+rVV10 had the right sign in 8, and was off by 0.63 eV (39%) on average. Most of the references rest on desorption peaks with an assumed prefactor, and are uncertain by about 15%. The largest misses, on diamond, are each for one mechanism. RPBE has no dispersion term, so can put a state that dispersion binds, as it does a large adsorbed molecule, far too high. The methods' agreement is therefore also counted without it. A value “on a cluster” is a hybrid's on the slab, corrected to the named method on a cluster that is cut from it, and so isn't independent of that hybrid's."], "members": [{"member": "(001)-2×1 with rebonded SB steps, at two neighbouring rebonded atoms at a step's foot (Si–Cl and Si–H)", "note": "Its own record lists a doubt. Its saddle is very loose, or another motion's.", "r²SCAN+rVV10": 2.97, "CCSD(T) on a cluster": 3.0, "HSE06-D3(BJ)": 2.89, "rev-vdW-DF2": 2.67, "RPBE": 2.71, "ωB97M-V on a cluster": 2.97}, {"member": "(001)-2×1, at the two atoms of one dimer (Si–Cl and Si–H)", "note": "Its own record lists a doubt. Its saddle is very loose, or another motion's.", "r²SCAN+rVV10": 2.61, "CCSD(T) on a cluster": 2.59, "HSE06-D3(BJ)": 2.52, "rev-vdW-DF2": 2.36, "RPBE": 2.36, "ωB97M-V on a cluster": 2.58}], "agreement": {"margin": 0.03, "all methods but CCSD(T) on a cluster and RPBE and ωB97M-V on a cluster": {"on_each_member's_sign": {"agree": 2, "disagree": 0}, "on_each_pair's_order": {"agree": 1, "disagree": 0}}, "all methods": {"on_each_member's_sign": {"agree": 2, "disagree": 0}, "on_each_pair's_order": {"agree": 1, "disagree": 0}}, "HSE06-D3(BJ) against r²SCAN+rVV10": {"on_each_member's_sign": {"agree": 2, "disagree": 0}, "on_each_pair's_order": {"agree": 1, "disagree": 0}, "mean_difference": -0.085, "mean_absolute_difference_as_percent_of_the_mean_size": 3.0, "mean_absolute_difference_in_changes_between_members_as_percent_of_their_mean_size": 2.8}, "rev-vdW-DF2 against r²SCAN+rVV10": {"on_each_member's_sign": {"agree": 2, "disagree": 0}, "on_each_pair's_order": {"agree": 1, "disagree": 0}, "mean_difference": -0.275, "mean_absolute_difference_as_percent_of_the_mean_size": 9.9, "mean_absolute_difference_in_changes_between_members_as_percent_of_their_mean_size": 13.9}, "CCSD(T) on a cluster against r²SCAN+rVV10": {"on_each_member's_sign": {"agree": 2, "disagree": 0}, "on_each_pair's_order": {"agree": 1, "disagree": 0}, "mean_difference": 0.005, "mean_absolute_difference_as_percent_of_the_mean_size": 0.9, "mean_absolute_difference_in_changes_between_members_as_percent_of_their_mean_size": 13.9}, "RPBE against r²SCAN+rVV10": {"on_each_member's_sign": {"agree": 2, "disagree": 0}, "on_each_pair's_order": {"agree": 1, "disagree": 0}, "mean_difference": -0.255, "mean_absolute_difference_as_percent_of_the_mean_size": 9.1, "mean_absolute_difference_in_changes_between_members_as_percent_of_their_mean_size": 2.8}, "ωB97M-V on a cluster against r²SCAN+rVV10": {"on_each_member's_sign": {"agree": 2, "disagree": 0}, "on_each_pair's_order": {"agree": 1, "disagree": 0}, "mean_difference": -0.015, "mean_absolute_difference_as_percent_of_the_mean_size": 0.5, "mean_absolute_difference_in_changes_between_members_as_percent_of_their_mean_size": 8.3}}}, {"quantity": "the largest rise on the whole way from the reactants to the products, any desorption included, in eV", "methods_and_checks": ["Plane-wave PAW DFT on slabs in the DFT code, with no zero-point terms. A learned potential proposed the structures, r²SCAN+rVV10 converged them, and any other method is a single point on those. This sort of step missed our check against measurements. Against 6 measured barriers to the desorption of H₂ from Si, Ge and diamond, and of HCl and HBr from Ge, with zero-point terms added and the lowest of our mechanisms for each, r²SCAN+rVV10 was off by 0.33 eV on average (15% of their mean size), and too high in 4. On the same structures the error was 0.34 eV (15%) in HSE06-D3(BJ), 0.43 eV (19%) in rev-vdW-DF2, 0.49 eV (21%) in RPBE. Of 8 differences over 0.3 eV between those cases, r²SCAN+rVV10 had the right sign in 8, and was off by 0.63 eV (39%) on average. Most of the references rest on desorption peaks with an assumed prefactor, and are uncertain by about 15%. The largest misses, on diamond, are each for one mechanism. RPBE has no dispersion term, so can put a state that dispersion binds, as it does a large adsorbed molecule, far too high. The methods' agreement is therefore also counted without it. A value “on a cluster” is a hybrid's on the slab, corrected to the named method on a cluster that is cut from it, and so isn't independent of that hybrid's."], "members": [{"member": "(001)-2×1 with rebonded SB steps, at two neighbouring rebonded atoms at a step's foot (Si–Cl and Si–H)", "note": "Its own record lists a doubt.", "r²SCAN+rVV10": 3.15, "HSE06-D3(BJ)": 3.13, "rev-vdW-DF2": 3.08, "RPBE": 2.71}, {"member": "(001)-2×1, at the two atoms of one dimer (Si–Cl and Si–H)", "note": "Its own record lists a doubt.", "r²SCAN+rVV10": 3.04, "CCSD(T) on a cluster": 2.96, "HSE06-D3(BJ)": 2.99, "rev-vdW-DF2": 2.78, "RPBE": 2.37, "ωB97M-V on a cluster": 3.08}], "agreement": {"margin": 0.03, "all methods but RPBE and CCSD(T) on a cluster and ωB97M-V on a cluster": {"on_each_member's_sign": {"agree": 2, "disagree": 0}, "on_each_pair's_order": {"agree": 1, "disagree": 0}}, "all methods": {"on_each_member's_sign": {"agree": 2, "disagree": 0}, "on_each_pair's_order": {"agree": 1, "disagree": 0}}, "HSE06-D3(BJ) against r²SCAN+rVV10": {"on_each_member's_sign": {"agree": 2, "disagree": 0}, "on_each_pair's_order": {"agree": 1, "disagree": 0}, "mean_difference": -0.035, "mean_absolute_difference_as_percent_of_the_mean_size": 1.1, "mean_absolute_difference_in_changes_between_members_as_percent_of_their_mean_size": 27.3}, "rev-vdW-DF2 against r²SCAN+rVV10": {"on_each_member's_sign": {"agree": 2, "disagree": 0}, "on_each_pair's_order": {"agree": 1, "disagree": 0}, "mean_difference": -0.165, "mean_absolute_difference_as_percent_of_the_mean_size": 5.3, "mean_absolute_difference_in_changes_between_members_as_percent_of_their_mean_size": 172.7}, "RPBE against r²SCAN+rVV10": {"on_each_member's_sign": {"agree": 2, "disagree": 0}, "on_each_pair's_order": {"agree": 1, "disagree": 0}, "mean_difference": -0.555, "mean_absolute_difference_as_percent_of_the_mean_size": 17.9, "mean_absolute_difference_in_changes_between_members_as_percent_of_their_mean_size": 209.1}}}, {"quantity": "the reaction energy, in eV", "methods_and_checks": ["Plane-wave PAW DFT on slabs in the DFT code, with no zero-point terms. A learned potential proposed the structures, r²SCAN+rVV10 converged them, and any other method is a single point on those. This sort of step missed our check against measurements. Against 6 measured barriers to the desorption of H₂ from Si, Ge and diamond, and of HCl and HBr from Ge, with zero-point terms added and the lowest of our mechanisms for each, r²SCAN+rVV10 was off by 0.33 eV on average (15% of their mean size), and too high in 4. On the same structures the error was 0.34 eV (15%) in HSE06-D3(BJ), 0.43 eV (19%) in rev-vdW-DF2, 0.49 eV (21%) in RPBE. Of 8 differences over 0.3 eV between those cases, r²SCAN+rVV10 had the right sign in 8, and was off by 0.63 eV (39%) on average. Most of the references rest on desorption peaks with an assumed prefactor, and are uncertain by about 15%. The largest misses, on diamond, are each for one mechanism. RPBE has no dispersion term, so can put a state that dispersion binds, as it does a large adsorbed molecule, far too high. The methods' agreement is therefore also counted without it. A value “on a cluster” is a hybrid's on the slab, corrected to the named method on a cluster that is cut from it, and so isn't independent of that hybrid's."], "members": [{"member": "(001)-2×1 with rebonded SB steps, at two neighbouring rebonded atoms at a step's foot (Si–Cl and Si–H)", "note": "Its own record lists a doubt.", "r²SCAN+rVV10": 3.15, "HSE06-D3(BJ)": 3.13, "rev-vdW-DF2": 3.08, "RPBE": 2.7}, {"member": "(001)-2×1, at the two atoms of one dimer (Si–Cl and Si–H)", "note": "Its own record lists a doubt.", "r²SCAN+rVV10": 3.04, "CCSD(T) on a cluster": 2.96, "HSE06-D3(BJ)": 2.99, "rev-vdW-DF2": 2.78, "RPBE": 2.37, "ωB97M-V on a cluster": 3.08}], "agreement": {"margin": 0.03, "all methods but RPBE and CCSD(T) on a cluster and ωB97M-V on a cluster": {"on_each_member's_sign": {"agree": 2, "disagree": 0}, "on_each_pair's_order": {"agree": 1, "disagree": 0}}, "all methods": {"on_each_member's_sign": {"agree": 2, "disagree": 0}, "on_each_pair's_order": {"agree": 1, "disagree": 0}}, "HSE06-D3(BJ) against r²SCAN+rVV10": {"on_each_member's_sign": {"agree": 2, "disagree": 0}, "on_each_pair's_order": {"agree": 1, "disagree": 0}, "mean_difference": -0.035, "mean_absolute_difference_as_percent_of_the_mean_size": 1.1, "mean_absolute_difference_in_changes_between_members_as_percent_of_their_mean_size": 27.3}, "rev-vdW-DF2 against r²SCAN+rVV10": {"on_each_member's_sign": {"agree": 2, "disagree": 0}, "on_each_pair's_order": {"agree": 1, "disagree": 0}, "mean_difference": -0.165, "mean_absolute_difference_as_percent_of_the_mean_size": 5.3, "mean_absolute_difference_in_changes_between_members_as_percent_of_their_mean_size": 172.7}, "RPBE against r²SCAN+rVV10": {"on_each_member's_sign": {"agree": 2, "disagree": 0}, "on_each_pair's_order": {"agree": 1, "disagree": 0}, "mean_difference": -0.56, "mean_absolute_difference_as_percent_of_the_mean_size": 18.1, "mean_absolute_difference_in_changes_between_members_as_percent_of_their_mean_size": 200.0}}}]}